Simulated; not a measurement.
{"formula": "Sr2TiO3F2", "space_group": "P4/nmm", "property": "point defect", "of": {"defect": "N on O's site", "site": ["O", "4f", 0.75, 0.25, 0.2948]}, "method": {"name": "HSE06 supercell at one k-point, with the atoms held where r²SCAN left them after a search in PBEsol, and corrected for its size", "program": "VASP 6.6.1, with our DFT code for the band gap and the permittivities, and pydefect 0.10.1 for the correction"}, "notes": ["Charges from +1 to −1 were calculated, in a supercell of 128 atoms whose images lie 10.7 Å apart. There, at one mean-value k-point, away from Γ, VASP relaxed nine defect structures with PBEsol, and then, with r²SCAN, the best at each charge that the defect held. A relaxation stops, often at its first step in the second functional, once it is predicted to gain under 4 meV more in the first or 8 meV in the second, and that gain is counted. One that runs out of steps may have up to 50 meV left. The size correction (after Kumagai and Oba) uses a static permittivity of 10 to 22 by axis. Of two sites it is on the one that is lowest at a charge of −1, by 0.05 eV in PBEsol. Its other charges were started only there, and on another site its levels may differ.", "Only the nearest neighbours are listed, so longer bonds may be left out.", "In such a compound of Ti, HSE06's gap may be too wide as well as too narrow, and the levels' depths err with it.", "The remaining notes are on the crystal's structure and ground state.", "The gap in r²SCAN is typically 20 to 30% too narrow, by our tests."], "caution": "Some of these results are doubtful; see the notes after them.", "values": {"host_band_gap_eV": 3.96, "stable_charges": null, "transition_levels": [{"charges": "+1/0", "above_valence_band_eV": null, "below_conduction_band_eV": null}, {"charges": "0/-1", "above_valence_band_eV": 1.86, "below_conduction_band_eV": 2.1}]}, "structure": {"origin_choice": 2, "cell": {"a": 3.778, "c": 15.694}, "sites": [["Sr", "2c", 0.25, 0.25, 0.0967], ["Sr", "2c", 0.25, 0.25, 0.3966], ["Ti", "2c", 0.25, 0.25, 0.7372], ["O", "2c", 0.25, 0.25, 0.8484], ["O", "4f", 0.75, 0.25, 0.2948], ["F", "2a", 0.75, 0.25, 0], ["F", "2c", 0.25, 0.25, 0.5566]], "relaxed_in": "r²SCAN", "starting_structure": "a calculated one from the Materials Cloud three-dimensional crystals database, as copied in the data set Massive Atomic Diversity"}, "ground_state": {"method": "r²SCAN", "program": "our DFT code", "energy_above_hull_meV_per_atom": 75, "magnetic_order": "none"}, "notes_on_the_results": {"notes": ["VASP then ran HSE06 on three of the defect's structures and on the perfect cell, with the atoms held. Those are the states that were stable in r²SCAN or might become so, and the hybrid hasn't tested any other charge. The valence-band top is the perfect cell's highest level, moved by r²SCAN's step from its k-point to the true top, and the gap of 4.0 eV is HSE06's by our DFT code.", "The study in r²SCAN has these doubts. At a charge of +1, but for the move of the valence-band top to HSE06's, holes are bound hardly more deeply than in the perfect crystal, if at all, and may lie on the host. So that charge isn't counted. Whether a charge more positive than 0 is stable isn't known, since that turns on an energy that this method can't give. The hybrid ran only on its structures, so a level beside a charge of +1 isn't settled here either.", "As the Fermi level rises through the gap, the defect's charge seems to go from +1 to 0, then −1. (+1/0) isn't settled, and came out 0.05 eV above the valence-band top and 3.91 eV below the conduction-band bottom. (0/−1) lies 1.86 eV above the valence-band top and 2.10 eV below the conduction-band bottom.", "Counting from the valence-band top, the study from r²SCAN's energies, in the same gap, has (+1/0) at 0.31 eV; (0/−1) at 1.84 eV. Not all of that study's levels are settled.", "At a charge of −1, it has 2 Ti at 1.89 Å and 2 Sr at 2.52 Å, where O had 2 Ti at 1.95 Å and 2 Sr at 2.47 Å. At a charge of 0, with one unpaired electron and 65% of the atoms' spin on one N, it has 2 Ti at 2.00 Å and 2 Sr at 2.59 Å, where O had 2 Ti at 1.95 Å and 2 Sr at 2.47 Å. At a charge of +1, it has 2 Ti at 2.02 Å and 2 Sr at 2.67 Å, where O had 2 Ti at 1.95 Å and 2 Sr at 2.47 Å.", "At a charge of +1, HSE06 leaves a force of 0.8 eV/Å, net of any in the perfect cell, on an atom, so that state might gain up to some tenths of an eV by relaxing."], "on_the_method": {"known_error": "Only two deep acceptors' levels were checked, which were 0.06 and 0.13 eV deeper than measured."}}, "run_times": {"this_property": ["Our DFT code, r²SCAN single point (16 atoms, 36 k-points): 7 s on 4 vCPUs (AMD EPYC).", "Our DFT code, HSE06 single point with band energies (16 atoms, 36 k-points, bands at 2 k-points): 45 s on 16 vCPUs (AMD EPYC).", "Our DFT code, r²SCAN single point with band energies (16 atoms, 98 k-points, bands at 4 k-points): 12 s on 4 vCPUs (AMD EPYC).", "Our DFT code, r²SCAN DFPT Γ-point phonons, permittivity and Born charges with their ground state (16 atoms, 36 k-points, further k-points of its own for the field's response): 26 s on 16 vCPUs (AMD EPYC).", "pydefect, finite-size charge corrections, 11 runs: 2 to 4 s each on 4 vCPUs, summing to 31 s.", "Its runs, timed or not, include those on the perfect crystal, and the semilocal search for the defect's structures."]}}